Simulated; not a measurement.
{"material": "amorphous SiO₂/largely crystalline HfO₂ with an oxide layer of 75% Gd and 25% Ba", "family": "dipole layers between amorphous silica and largely crystalline hafnia", "design": {"dopant": "Ba", "codopant": "Gd", "share": 75}, "added_cations_1e14_per_cm2": {"Ba": 1.81, "Gd": 5.44}, "method": "Learned potentials made this structure. NEP89 quenched the two films, and PET-MAD relaxed them, and then, with every mass set to 25 u, melted the middle of the stack at 5000 K, held it at 3200 K for 4.5 ps, cooled it to 1400 K in 9 ps and then to 100 K, and relaxed it. r²SCAN in VASP at 420 eV (PAW, Γ point, dipole correction) then relaxed it for up to 12 steps, towards 0.12 eV/Å. Atoms tagged 0 stayed where the potentials put them, and those tagged 2 moved as one body. A threshold shift is the vacuum step of a blank, which is the same stack with a layer of HfO₂, less this stack's. The learned potential is poor for open 4f shells, so it melted Y in place of Gd, and only the DFT relaxation tells the two apart. There Gd is trivalent, with its 4f electrons held in the core, so their levels are left out of the gap. Our DFT code has no PAW file of Eu, Gd or Yb with 4f in the core, so VASP calculated these cells. The undoped ones are our DFT code's.", "check_against_measurements": "This method missed its check: for six elements, differences between mean shifts were 0.32 V off, where 0.25 was allowed and predicting no change gives 0.44. That supports a large change's direction, and not its size. The other quantities are unchecked. No measured shift was compared for Ba. Measured with Gd alone, in other stacks: about −0.35 V from a cap of unknown dose, though +0.11 V without the gate's silicon overlayer (Caraveo-Frescas et al., Applied Physics Letters, 2012).", "limits": "There is no silicon channel, gate metal or fixed charge, and the layer was put at the interface by hand. The potentials have no explicit long-range electrostatics. PET-MAD's energies favour large dipoles more than r²SCAN's do, so it probably exaggerates differences between layers. The slab's free faces can set its gap. The melt's height is fixed by an assumed volume for each oxide, which the added thickness mostly repeats.", "note": "This is one small glass. Its step scatters from glass to glass by 0.6 to 1.2 V, depending on the layer, so only the mean of many is a prediction. A state's shares are of its weight inside VASP's PAW spheres, and another division would give other shares.", "zero_of_the_shifts": "The blank only adds HfO₂ to HfO₂, which should shift nothing, yet its vacuum step lies 0.26 ± 0.05 V from that of the stack with no layer, for an unknown cause. So the zero of these shifts is unsure by about that much, and those from the blank were mostly more negative than the measured ones.", "threshold_shift_of_all_cells_V": {"mean": -0.857, "standard_error": 0.074, "cells": 128, "mean_from_the_stack_with_no_layer": -0.592}, "r2SCAN": {"vacuum_step_hafnia_less_silica_eV": -0.727, "slab_gap_eV": 4.027, "highest_filled_state_shares": {"O": 0.9, "Si": 0.0, "Hf": 0.08, "Gd": 0.02, "Ba": 0.0}, "lowest_empty_state_shares": {"O": 0.2, "Si": 0.01, "Hf": 0.19, "Gd": 0.6, "Ba": 0.0}, "threshold_shift_V": -1.098, "largest_force_left_eV_per_angstrom": 0.069, "dopants": {"Ba": {"effective_coordination_number": 6.23, "oxygen_bond_angstrom": 2.811, "share_of_its_oxygens_on_Si": 0.86, "share_of_its_oxygens_on_Hf": 0.29}, "Gd": {"effective_coordination_number": 5.13, "oxygen_bond_angstrom": 2.28, "share_of_its_oxygens_on_Si": 0.37, "share_of_its_oxygens_on_Hf": 0.78}}, "Si_O_Si_bridges": 40, "oxygens_on_one_Si": 16, "O_O_bonds": 0}, "structure_from_the_learned_potentials": {"cell_angstrom": [10.5, 10.5, 29.0], "elements": "O Si O O O O O O Si Si O O O Si O O O Si O O Si O O O Si Si O Si Si Si Si O O O O O O Si Si O Si O Si O O O O O Si Si O O O Si O O O Si O O Si O Si O O Si Si O O O O O Hf O O O Hf O O O O O O O O O Hf O Hf O O O O O O O Hf O O O O O Hf O Hf O O O Hf O Hf Hf Hf O O O Hf O Hf Hf O O O Hf Hf O Hf O Hf O O Hf O O O Hf O Hf Hf Hf O Hf O O O Gd Gd Ba O O O Gd O O O O Gd O O Gd O Ba Gd", "tags": "1100001100011111010100011011000110001000100101011100010010010101011010002121112222112222121221221112211112122222121211112112212221221111121221111111111111111111111", "positions_angstrom": [[0.49, 1.498, 13.486], [0.821, 1.08, 9.171], [7.84, 9.416, 5.536], [8.157, 5.403, 7.325], [1.144, 0.239, 5.783], [3.814, 4.537, 5.523], [6.862, 8.915, 10.242], [6.806, 0.897, 9.561], [5.002, 1.686, 6.058], [2.759, 5.348, 6.486], [5.724, 2.92, 5.312], [2.31, 3.447, 15.847], [4.48, 9.999, 9.617], [3.241, 10.341, 10.611], [7.556, 4.612, 12.2], [6.727, 6.209, 14.182], [7.448, 3.324, 8.834], [8.694, 5.494, 11.373], [1.737, 1.59, 7.905], [1.67, 4.349, 13.285], [8.158, 5.497, 5.698], [0.932, 2.723, 5.585], [3.029, 6.828, 5.904], [9.032, 4.943, 9.86], [8.284, 8.574, 11.033], [9.995, 9.21, 8.588], [9.592, 8.699, 10.074], [6.982, 4.652, 13.852], [6.322, 9.556, 6.102], [4.019, 7.942, 6.52], [8.679, 4.283, 8.376], [5.255, 5.765, 9.864], [8.068, 6.996, 11.364], [1.177, 5.092, 6.385], [6.14, 9.698, 7.72], [0.122, 8.522, 5.54], [3.37, 1.428, 11.049], [4.744, 5.787, 8.382], [5.435, 4.437, 5.767], [9.903, 0.354, 8.638], [4.668, 2.377, 11.525], [5.652, 0.36, 5.442], [0.051, 3.935, 6.163], [3.826, 3.601, 12.173], [9.838, 3.474, 7.557], [5.301, 2.887, 10.127], [8.956, 8.503, 7.576], [1.761, 10.415, 9.944], [0.636, 5.591, 13.452], [6.214, 2.31, 8.941], [4.578, 7.365, 7.957], [5.369, 8.294, 5.688], [9.338, 4.465, 5.209], [8.481, 2.395, 15.441], [8.583, 6.984, 5.298], [2.973, 9.179, 6.429], [0.412, 2.158, 10.287], [1.333, 9.26, 6.386], [5.412, 1.902, 7.604], [10.112, 5.508, 12.174], [9.041, 8.372, 5.954], [3.474, 9.457, 11.931], [1.845, 1.586, 6.285], [8.37, 9.497, 12.348], [5.596, 4.886, 7.329], [2.532, 7.221, 14.798], [6.064, 9.962, 9.283], [3.397, 1.702, 5.876], [1.61, 6.937, 13.466], [3.217, 5.222, 8.069], [0.969, 8.95, 7.943], [6.674, 5.241, 5.068], [6.418, 7.796, 23.505], [3.702, 2.602, 20.337], [10.374, 6.057, 23.879], [0.951, 2.641, 19.268], [8.119, 9.549, 18.349], [9.562, 7.914, 18.119], [2.316, 9.554, 23.926], [5.121, 9.545, 23.875], [2.634, 4.298, 22.102], [10.415, 4.309, 21.916], [4.523, 7.895, 17.664], [9.109, 2.431, 20.287], [2.316, 6.048, 23.92], [7.89, 0.799, 22.114], [6.416, 0.796, 23.502], [7.562, 9.55, 23.932], [10.231, 4.179, 19.602], [10.421, 0.8, 21.919], [7.436, 2.4, 16.654], [10.366, 2.561, 23.87], [2.64, 0.798, 22.111], [3.42, 5.846, 15.073], [5.171, 7.79, 21.917], [7.893, 7.803, 22.121], [3.558, 3.854, 14.275], [3.93, 4.437, 17.986], [3.128, 1.807, 14.035], [5.164, 4.295, 21.909], [2.31, 2.552, 23.921], [6.176, 5.751, 19.354], [0.105, 0.898, 19.758], [1.238, 9.786, 19.316], [4.729, 4.279, 19.706], [10.423, 7.814, 21.926], [8.199, 1.049, 14.501], [7.887, 4.304, 22.109], [3.754, 6.047, 22.392], [7.557, 2.55, 23.92], [9.005, 6.053, 22.405], [1.167, 4.302, 23.499], [8.028, 9.572, 14.491], [5.17, 0.792, 21.914], [9.449, 6.174, 20.238], [5.119, 6.041, 23.871], [5.023, 7.62, 19.641], [8.423, 4.223, 18.692], [0.26, 7.984, 19.807], [9.801, 6.842, 16.236], [5.115, 2.548, 23.868], [1.993, 0.202, 16.359], [6.769, 0.406, 18.843], [1.172, 7.803, 23.509], [1.167, 0.802, 23.504], [3.865, 6.101, 20.326], [3.756, 9.549, 22.398], [7.562, 6.046, 23.93], [9.0, 2.554, 22.396], [9.451, 8.289, 14.987], [10.372, 9.561, 23.89], [3.751, 2.549, 22.391], [7.863, 6.413, 16.754], [1.774, 7.241, 18.847], [9.28, 9.554, 20.254], [7.775, 2.258, 18.586], [4.088, 9.398, 20.101], [6.412, 4.297, 23.497], [1.309, 1.734, 15.347], [9.009, 9.553, 22.41], [2.641, 7.801, 22.114], [7.964, 6.226, 18.752], [10.353, 5.528, 14.847], [7.006, 8.082, 19.217], [6.106, 2.817, 19.422], [5.91, 7.555, 15.868], [4.89, 0.928, 19.76], [5.179, 7.014, 11.866], [9.306, 0.748, 18.228], [3.579, 8.442, 14.768], [5.556, 3.936, 14.156], [1.643, 2.498, 12.074], [5.587, 1.401, 12.408], [0.149, 5.244, 17.9], [7.394, 9.226, 16.455], [8.149, 3.675, 14.45], [2.216, 5.267, 17.219], [6.106, 9.108, 14.156], [10.001, 2.376, 15.946], [4.299, 10.388, 13.717], [1.558, 7.347, 16.137], [8.385, 1.718, 11.916], [2.485, 8.948, 17.606]]}, "structure_after_r2SCAN": {"cell_angstrom": [10.5, 10.5, 29.0], "elements": "O Si O O O O O O Si Si O O O Si O O O Si O O Si O O O Si Si O Si Si Si Si O O O O O O Si Si O Si O Si O O O O O Si Si O O O Si O O O Si O O Si O Si O O Si Si O O O O O Hf O O O Hf O O O O O O O O O Hf O Hf O O O O O O O Hf O O O O O Hf O Hf O O O Hf O Hf Hf Hf O O O Hf O Hf Hf O O O Hf Hf O Hf O Hf O O Hf O O O Hf O Hf Hf Hf O Hf O O O Gd Gd Ba O O O Gd O O O O Gd O O Gd O Ba Gd", "tags": "1100001100011111010100011011000110001000100101011100010010010101011010002121112222112222121221221112211112122222121211112112212221221111121221111111111111111111111", "positions_angstrom": [[0.433, 1.693, 13.31], [0.792, 1.115, 9.154], [7.84, 9.416, 5.536], [8.157, 5.403, 7.325], [1.144, 0.239, 5.783], [3.814, 4.537, 5.523], [6.843, 8.906, 10.196], [6.801, 0.902, 9.554], [5.002, 1.686, 6.058], [2.759, 5.348, 6.486], [5.724, 2.92, 5.312], [2.244, 3.555, 15.685], [4.458, 10.034, 9.593], [3.229, 10.42, 10.591], [7.524, 4.598, 12.056], [6.699, 6.227, 13.971], [7.448, 3.324, 8.834], [8.666, 5.518, 11.308], [1.737, 1.59, 7.905], [1.744, 4.53, 13.133], [8.158, 5.497, 5.698], [0.932, 2.723, 5.585], [3.029, 6.828, 5.904], [9.055, 4.978, 9.811], [8.265, 8.584, 10.984], [9.995, 9.21, 8.588], [9.598, 8.676, 10.055], [6.961, 4.658, 13.701], [6.322, 9.556, 6.102], [4.019, 7.942, 6.52], [8.679, 4.283, 8.376], [5.255, 5.771, 9.86], [8.045, 7.015, 11.323], [1.177, 5.092, 6.385], [6.14, 9.698, 7.72], [0.122, 8.522, 5.54], [3.384, 1.514, 10.984], [4.744, 5.787, 8.382], [5.435, 4.437, 5.767], [9.903, 0.354, 8.638], [4.686, 2.455, 11.483], [5.652, 0.36, 5.442], [0.051, 3.935, 6.163], [3.882, 3.72, 12.091], [9.838, 3.474, 7.557], [5.297, 2.932, 10.07], [8.956, 8.503, 7.576], [1.731, 10.489, 9.961], [0.645, 5.705, 13.329], [6.219, 2.313, 8.931], [4.578, 7.365, 7.957], [5.369, 8.294, 5.688], [9.338, 4.465, 5.209], [8.471, 2.446, 15.271], [8.583, 6.984, 5.298], [2.973, 9.179, 6.429], [0.332, 2.247, 10.182], [1.333, 9.26, 6.386], [5.412, 1.902, 7.604], [10.09, 5.538, 12.092], [9.041, 8.372, 5.954], [3.438, 9.545, 11.914], [1.845, 1.586, 6.285], [8.371, 9.555, 12.25], [5.596, 4.886, 7.329], [2.493, 7.342, 14.643], [6.044, 9.976, 9.276], [3.397, 1.702, 5.876], [1.562, 7.09, 13.312], [3.217, 5.222, 8.069], [0.969, 8.95, 7.943], [6.674, 5.241, 5.068], [6.244, 7.942, 23.204], [3.545, 2.781, 20.042], [10.2, 6.204, 23.577], [0.786, 2.792, 18.996], [7.972, 9.682, 18.121], [9.417, 8.051, 17.878], [2.142, 9.7, 23.624], [4.947, 9.691, 23.573], [2.461, 4.444, 21.8], [10.241, 4.455, 21.614], [4.418, 7.913, 17.456], [8.966, 2.565, 20.01], [2.143, 6.194, 23.618], [7.716, 0.945, 21.813], [6.242, 0.943, 23.2], [7.388, 9.696, 23.63], [10.07, 4.321, 19.343], [10.247, 0.946, 21.617], [7.355, 2.515, 16.42], [10.192, 2.707, 23.568], [2.466, 0.945, 21.809], [3.389, 5.962, 14.887], [4.997, 7.936, 21.615], [7.719, 7.949, 21.819], [3.554, 3.96, 14.164], [3.958, 4.581, 17.665], [3.05, 1.96, 13.861], [4.99, 4.441, 21.608], [2.136, 2.699, 23.619], [6.078, 5.888, 19.183], [-0.056, 1.051, 19.492], [1.059, 9.936, 19.074], [4.638, 4.412, 19.436], [10.249, 7.961, 21.624], [8.201, 1.076, 14.373], [7.713, 4.451, 21.807], [3.581, 6.194, 22.091], [7.384, 2.696, 23.619], [8.831, 6.199, 22.103], [0.993, 4.448, 23.197], [7.984, 9.612, 14.335], [4.996, 0.938, 21.612], [9.298, 6.313, 19.971], [4.946, 6.187, 23.569], [4.926, 7.714, 19.412], [8.278, 4.352, 18.446], [0.095, 8.14, 19.552], [9.746, 6.903, 16.089], [4.942, 2.694, 23.566], [2.107, 0.314, 16.072], [6.614, 0.546, 18.533], [0.999, 7.949, 23.207], [0.993, 0.948, 23.202], [3.714, 6.214, 20.028], [3.582, 9.695, 22.096], [7.388, 6.192, 23.628], [8.826, 2.7, 22.094], [9.39, 8.338, 14.821], [10.198, 9.707, 23.588], [3.577, 2.695, 22.089], [7.796, 6.478, 16.524], [1.605, 7.361, 18.65], [9.108, 9.705, 19.984], [7.638, 2.386, 18.347], [3.901, 9.486, 19.756], [6.239, 4.444, 23.196], [1.293, 1.854, 15.156], [8.835, 9.7, 22.108], [2.467, 7.947, 21.812], [7.836, 6.351, 18.514], [10.405, 5.6, 14.742], [6.879, 8.204, 18.962], [5.987, 2.943, 19.193], [5.832, 7.565, 15.659], [4.695, 1.06, 19.423], [5.096, 7.091, 11.843], [9.153, 0.871, 17.979], [3.581, 8.518, 14.636], [5.555, 3.953, 14.097], [1.64, 2.691, 11.908], [5.591, 1.471, 12.365], [-0.015, 5.412, 17.664], [7.283, 9.3, 16.251], [8.178, 3.713, 14.256], [2.143, 5.394, 17.034], [6.086, 9.114, 13.943], [9.982, 2.428, 15.804], [4.258, 10.5, 13.708], [1.514, 7.481, 15.965], [8.474, 1.78, 11.838], [2.457, 9.076, 17.476]]}, "run_times": ["melt and quench of 2 cells with the learned potential PET-MAD, 64 runs (163 atoms): 2,073 to 5,103 s each on 4 vCPUs (AMD EPYC, Intel Xeon).", "r²SCAN relaxation in VASP, 128 runs (163 atoms): 1,079 to 4,768 s each on 16 vCPUs (AMD EPYC, Intel Xeon).", "HSE06 single point in VASP, 4 runs (163 atoms): 1,829 to 2,457 s each on 16 vCPUs (AMD EPYC, Intel Xeon)."]}